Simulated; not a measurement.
{"film": "amorphous Ga₂O₃", "defect": "one added H", "method": "Plane-wave PAW DFT in VASP 6.6.1, with the potentials In_d, Ga_d_GW, Zn, O and H, at 450 eV, in a periodic amorphous cell of about 72 metal atoms, made self-consistent at the one k-point (¼, ¼, ¼). Each run begins with a rough one in PBEsol, which in a charged cell gives a BRMIX warning, as it starts from neutral atoms. Every run is a single point at a structure that r²SCAN relaxed in our DFT code, in a cell that a learned potential had quenched. A defect's structure is a minimum from a search about one site. It needn't be the lowest there, nor its charge the stable one. The cell has one defect for about 100 O, and a uniform background cancels any charge. Its O are matched to the perfect film's by the least movement, which also names any vacant site, and a distance from the defect is from the nearest of that site and its H. r²SCAN and LAK are meta-GGAs, and HSE06 is a screened hybrid. A quadrupole coupling, as NMR sees it, is C_Q = eQV_zz/h, where V_zz is the largest principal value in size of the electric field gradient at the nucleus, with the atoms at rest and no spin. η is that tensor's asymmetry, from 0 to 1, and near 1 the sign of C_Q means little. Q is 2.85783 for ²H, −25.58 for ¹⁷O, 772 for ¹¹⁵In, 107 for ⁷¹Ga and 122 for ⁶⁷Zn, in mb (Pyykkö, Mol. Phys. 116, 1328, 2018), the last good to 8%. The cores are frozen, so their polarisation is left out. The atoms described are any H, any hydroxyl's O, the nearest metal to any H on metal and, where electrons are trapped, the nearby metal or pair of metals whose spheres gain most s electrons in r²SCAN. Beside an H, those must also match the metals that hold the electrons in our DFT code. If that leaves no O or no metal, the most changed one is added, which is that within 4 Å whose 1s level the defect moves most, up or down. In, Ga and Zn count as bonded to O within 2.65, 2.35 and 2.5 Å, and to H within 2.45, 2.2 and 2.25, and H to O within 1.3.", "film's_making": "The film is modelled by 8 cubic, periodic and stoichiometric cells of 180 atoms, with no surface and no hydrogen of their own. A learned potential cooled each from a melt, at 10 K/ps from 1,900 to 700 K, at no pressure. r²SCAN relaxed the cells to zero pressure, though a cube keeps a shear stress of about 1 GPa, and aged them: it put a vacancy (neutral, and +2) or a proton at each O, or a hydride beside each metal atom, relaxed, undid that and relaxed again, and kept any form that was over 0.04 eV lower with no O–O or metal–metal bond. A wider search can still find lower ones. A sputtered or ALD film isn't made so, and its structure may differ.", "known_errors": "Against PySCF's r²SCAN with all electrons in 11 small molecules, the gradients at In, Ga and Zn were on average 10 to 12% too small with the usual potentials, and 2 to 4% with semicore ones, which free the next s and p shells. With either they were about 4% too small at O, and 3% too large at H. In four cells of amorphous InGaZnO₄, semicore potentials raised In's by 10%, Ga's by 9% and Zn's by 4%. No value here is corrected for that. In five defects' cells with the usual potentials, a cutoff of 600 eV or four k-points moved an element's in r²SCAN by under 1% on average. No larger cell was tried, and no second code has repeated a film.", "lab_check": "Against seven measured couplings of Zn, Ga and O in crystalline oxides and hydroxides, r²SCAN's median miss was 20%, which misses our bar of 15%, LAK's 20% and HSE06's 18%. r²SCAN's were 20 to 26% too small at three Ga, 43% at the one Zn, and up to 17% too large at three O. With semicore potentials, which we tried afterwards, its median miss was 18%. We found none at In or H, or in a film.", "series": "Quadrupole couplings: added H atoms in amorphous Ga₂O₃", "cell": {"name": "cell 4, site 179", "atoms_with_no_defect": "Ga72 O108", "side_Å": 12.82, "film's_density_g/cm³": 5.26}, "charge": "−1", "hydrogen_is": "a hydroxyl", "atoms_within_4_Å_of_the_defect_or_described_below,_by_their_numbers_in_this_cell,_xyz_in_Å": "H 180: 0.00 0.00 0.00; O 120: -0.01 -0.80 -0.67; O 171: 0.37 1.03 0.92; O 123: -0.27 1.81 -1.61; Ga 66: 1.78 -1.05 -1.36; Ga 49: -1.50 -1.30 -1.63; Ga 20: 0.67 0.33 2.53; Ga 30: 0.20 2.66 0.14; O 127: 2.31 -1.91 0.27; Ga 61: -2.06 1.60 -1.58; O 163: -2.87 1.08 0.03; O 161: -2.74 -1.65 -0.37; O 169: 1.51 -1.33 2.80; O 111: -2.31 0.09 -2.61; O 179: 3.21 0.14 -1.40; O 108: -0.86 0.14 3.51; Ga 43: 1.43 -3.50 0.13; O 87: -1.59 3.45 -0.12; O 149: 0.19 -3.52 1.50; O 89: 1.48 3.48 -0.96; Ga 55: -3.86 -0.47 0.64; O 122: 3.57 0.28 1.67; Ga 58: 0.93 -2.51 -3.09", "about_this_form": ["A wider search in r²SCAN has since found a lower form at this site and charge.", "Its H is bonded as at charge +1, and metals nearby trap the two further electrons. Except in Ga-rich films with no In, such forms nearly always lie over their site's form at +1 in HSE06, even with the Fermi level at the conduction edge."], "nuclei": [{"nucleus": "²H of atom 180", "is": "a hydroxyl's H", "neighbours_(and_how_many_O_each_metal_has)": "nearest O at 1.044 and 1.43 Å; its O has Ga at 1.84 Å (4 O), Ga at 1.94 Å (3 O)", "C_Q_MHz": {"r²SCAN": 0.117, "LAK": 0.112, "HSE06": 0.115}, "η": {"r²SCAN": 0.11, "LAK": 0.11, "HSE06": 0.11}}, {"nucleus": "¹⁷O of atom 120", "is": "a hydroxyl's O", "neighbours_(and_how_many_O_each_metal_has)": "Ga at 1.84 Å (4 O), Ga at 1.94 Å (3 O); H at 1.044 Å", "from_the_defect_Å": 1.04, "in_the_perfect_film": "Ga at 1.84 Å (4 O), Ga at 1.88 Å (4 O), Ga at 1.98 Å (5 O)", "moved_from_there_Å": 1.24, "in_the_perfect_film_in_r²SCAN": {"C_Q_MHz": 6.59, "η": 0.11}, "C_Q_MHz": {"r²SCAN": 5.97, "LAK": 5.74, "HSE06": 6.11}, "η": {"r²SCAN": 0.49, "LAK": 0.52, "HSE06": 0.49}}, {"nucleus": "⁷¹Ga of atom 66", "is": "a metal with a share of the trapped electrons", "neighbours": "O at 1.86, 1.92 and 1.94 Å; nearest metal Ga at 2.41 Å", "from_the_defect_Å": 2.48, "in_the_perfect_film": "O at 1.84, 1.84, 1.89 and 1.90 Å; nearest metal Ga at 3.17 Å", "moved_from_there_Å": 1.13, "s_electrons_gained_in_r²SCAN": 0.15, "in_the_perfect_film_in_r²SCAN": {"C_Q_MHz": 12.4, "η": 0.51}, "C_Q_MHz": {"r²SCAN": 29.1, "LAK": 29.9, "HSE06": 29.9}, "η": {"r²SCAN": 0.87, "LAK": 0.92, "HSE06": 0.9}}, {"nucleus": "⁷¹Ga of atom 58", "is": "a metal with a share of the trapped electrons", "neighbours": "O at 1.91, 2.03, 2.05 and 2.11 Å; nearest metal Ga at 2.41 Å", "from_the_defect_Å": 4.09, "in_the_perfect_film": "O at 1.90, 1.94, 1.98, 1.99 and 2.01 Å; nearest metal Ga at 2.81 Å", "moved_from_there_Å": 0.27, "s_electrons_gained_in_r²SCAN": 0.12, "in_the_perfect_film_in_r²SCAN": {"C_Q_MHz": 24.5, "η": 0.59}, "C_Q_MHz": {"r²SCAN": -23.6, "LAK": -24.9, "HSE06": -24.5}, "η": {"r²SCAN": 0.26, "LAK": 0.23, "HSE06": 0.23}}], "other_atoms_within_4_Å": {"columns": "the atom (and its neighbours), its distance from the defect in Å, C_Q in MHz in the perfect film in r²SCAN, the same here in r²SCAN, LAK and HSE06, and η here in r²SCAN", "rows": ["O 171 (Ga2, was Ga3) 1.43 6.52 -5.55 -5.16 -5.81 0.67", "O 123 (Ga3) 2.44 3.87 4.80 4.55 4.85 0.87", "Ga 49 (4 O) 2.57 -20.0 16.9 16.9 17.6 0.82", "Ga 20 (4 O) 2.64 -6.5 -14.8 -14.8 -15.4 0.48", "Ga 30 (5 O) 2.67 -9.7 -15.4 -15.5 -16.0 0.75", "O 127 (Ga3) 3.01 6.71 6.94 6.59 7.08 0.39", "Ga 61 (4 O) 3.05 -14.7 -16.9 -17.0 -17.5 0.22", "O 163 (Ga3) 3.07 5.18 5.30 4.92 5.53 0.34", "O 161 (Ga3) 3.22 5.55 5.72 5.31 5.92 0.28", "O 169 (Ga3) 3.45 5.86 6.10 5.70 6.29 0.21", "O 111 (Ga3) 3.48 5.86 5.71 5.26 5.94 0.49", "O 179 (Ga3) 3.50 6.15 5.16 4.84 5.34 0.39", "O 108 (Ga3) 3.61 4.80 4.38 4.01 4.62 0.32", "Ga 43 (4 O) 3.78 -12.4 -10.2 -10.3 -10.7 0.28", "O 87 (Ga4) 3.80 1.14 -1.51 -1.48 -1.51 0.80", "O 149 (Ga3) 3.83 5.29 5.48 5.10 5.68 0.08", "O 89 (Ga3) 3.90 3.76 3.79 3.54 3.91 0.15", "Ga 55 (5 O) 3.94 -14.6 15.2 15.3 15.7 0.20", "O 122 (Ga3) 3.95 5.25 5.47 5.12 5.68 0.47"]}, "run_times": ["r²SCAN ground state, with core levels and field gradients, in VASP, 2 runs (180 to 181 atoms): 483 to 1,066 s each on 16 vCPUs (AMD EPYC, Intel Xeon).", "LAK ground state, with core levels and field gradients, in VASP (181 atoms): 595 s on 16 vCPUs (Intel Xeon).", "HSE06 ground state, with core levels and field gradients, in VASP (181 atoms): 2,681 s on 16 vCPUs (AMD EPYC)."]}